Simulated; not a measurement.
{"layers_of": "MoCp", "formula": "MoC5H5", "series": "Only the coverage changes.", "abbreviations": {"Cp": "cyclopentadienyl, C5H5"}, "face": "tetragonal MoSi₂(110)", "about": "Part of a network of reactions for the thermal atomic layer deposition of MoSi2 on itself. The slab was cut from the crystal at rev-vdW-DF2's lattice (a = 3.215, c = 7.867 Å), and is 6.8 Å thick, with its lowest 50% of atoms held and Mo and Si outermost. In rev-vdW-DF2 its surface energy is 8% above that of the lowest face that was tried, (112), at chemical potentials midway between those of the film's equilibria with its two neighbouring solids. In rev-vdW-DF2's tests of this slab with Cl, CO and an adatom, a finer k-mesh than the energies' moved an energy of adsorption by up to 0.005 eV (0.2%), a wider cell (where the site was the same) by 0.007 eV (0.3%), and more held layers by 0.04 eV (2.1%), where the percentages are of those energies' mean size. The film is taken to be this form of the crystal, though it may grow in another, or be amorphous.", "method": "Plane-wave PAW DFT in our DFT code. rev-vdW-DF2 made the structures and vibrations, from starts that learned potentials proposed, and r²SCAN+rVV10, optB88-vdW and RPBE are single points on those structures. optB88-vdW is close kin to rev-vdW-DF2, so their agreement shows little. RPBE has no dispersion, so it binds large fragments too weakly, to the slab and to each other. A star marks what is adsorbed. Energies are electronic, with no zero-point energy unless they say so. PET-MAD ran with D3 dispersion. The slab is Mo28Si56, with its lowest 42 atoms held, in a cell of 1.25 nm² by 27.5 Å, with a dipole correction. Its k-mesh is 2×2 shifted for structures and 3×3 for energies, which are extrapolated from a Gaussian smearing of 0.2 eV. Each energy had a search for lower electronic states. rev-vdW-DF2's also tested for a magnet, and the other methods have spin only where it found one. Each layer is the lowest that was found with every copy whole and touching the slab, and with no atom of the slab over about 1.8 Å from its site. It has to repeat with the cell, so an order that doesn't fit is missed. Copies may not come within bonding distance, of about 1.25 single bonds, except by metal, Si or B atoms, or as bare P. Nothing here tests a layer against breaking up, or against a compound of the film. The cell holds only a few copies, and some counts can't pack evenly in it. So where the binding jumps, and by how much, depends on the cell as well as on the ligand. ", "known_errors": ["Against 9 binding energies of H, O and small molecules on Ru, Rh and Ir, derived from measurements, the mean absolute error was 0.33 eV (29% of the mean size) in rev-vdW-DF2, 0.49 (43%) in r²SCAN+rVV10, 0.33 (29%) in optB88-vdW and 0.29 (25%) in RPBE. In rev-vdW-DF2, all of them were too strong. RPBE's error is mostly that of NH₃ and two alkanes, which it binds too weakly or not at all. In rev-vdW-DF2, 7 differences between them of over 0.2 eV (0.61 on average) were 25% off, and 100% had the right sign. So rev-vdW-DF2 missed our pass mark (0.2 eV and 25%, with differences under 50% off and 85% right in sign). Trends between faces are barely tested. No measured case had a halogen, a precursor or a large ligand, or was on Mo or a compound.", "Against the 7 densest layers seen in vacuum on Ru and Rh, the mean absolute error was 0.10 of a layer (17% of the mean size) in rev-vdW-DF2, 0.14 (23%) in r²SCAN+rVV10, 0.10 (17%) in optB88-vdW and 0.08 (14%) in RPBE. Ours end where one more molecule binds by under 30 kT, partly at assumed temperatures, and Cl's and Br's were 56% and 31% too dense in rev-vdW-DF2, though slow sticking may limit the measured ones. Against 2 measured falls of binding with coverage on Ru, the mean absolute error was 0.18 eV (41% of the mean size) in rev-vdW-DF2, 0.15 (34%) in r²SCAN+rVV10, 0.18 (40%) in optB88-vdW and 0.07 (16%) in RPBE. So rev-vdW-DF2 met our pass mark (20% in the layers, and 0.2 eV and 50% in the falls). No measured case was of a large ligand, or on Mo or a compound.", "For 42 random fragments and faces, a search twice as long from another seed differed by 0.010 eV a copy on average over 216 counts (4% of their mean change with coverage), and 0.24 at worst, where no atom of the slab had moved by over 0.8 Å. Where one had, it was 0.037 eV a copy on average over 69 counts (11% of their mean change with coverage), and 0.23 at worst.", "In 54 random cases with no spin in the narrower cells, VASP's r²SCAN+rVV10 gave the changes in a copy's mean energy with coverage within 0.011 eV of this program's on average (2.4% of their mean size), and 0.05 eV at worst."], "search": "At each count the learned potential PET-MAD began 64 to 96 relaxations, of ordered and random arrangements and of changes to the lowest. Another learned potential also ranked the lowest, with short anneals. DFT relaxed up to 5 of each count, and a lower one may exist.", "reaction": "Mo(solid) + 5 CH4(g) → Mo(Cp)* + 7.5 H2(g)", "how_to_read": "A further copy's energy is the mean for those added since the row before. Structures have z from the clean slab's highest atom, and leave out H. Distances between copies leave out H.", "clean_face_in_rev-vdW-DF2": {"sides_Å": [[12.02, 0.0], [-6.0, 10.42]], "repeats_of_its_smallest_cell": 7, "work_function_eV": 4.45, "highest_atoms_Å": "Si -1.30 7.20 -2.26; Si -4.73 10.17 -2.26; Si 2.13 4.22 -2.26; Si 2.99 8.68 -2.26; Si 5.56 1.24 -2.26; Si 6.42 5.71 -2.26; Si 9.86 2.73 -2.26; Si 0.45 9.17 -2.26; Si 3.02 1.73 -2.26; Si 3.88 6.20 -2.26; Si 10.75 0.25 -2.26; Si 7.31 3.22 -2.26; Si -3.84 7.69 -2.26; Si -0.41 4.71 -2.26; Mo -2.14 9.67 -2.31; Mo 0.43 2.23 -2.31; Mo 1.29 6.70 -2.31; Mo 8.16 0.74 -2.31; Mo 4.72 3.72 -2.31; Mo 5.58 8.19 -2.31; Mo -3.00 5.21 -2.31; Si -0.90 9.43 0.00; Si 1.68 1.99 0.00; Si 2.54 6.45 0.00; Si 9.40 0.50 0.00; Si 5.97 3.48 0.00; Si 6.83 7.94 0.00; Si -1.76 4.97 0.00; Si 0.04 6.94 0.00; Si -3.39 9.92 0.00; Si 3.48 3.96 0.00; Si 4.34 8.43 0.00; Si 6.91 0.99 0.00; Si 7.77 5.45 0.00; Si -0.82 2.48 0.00; Mo -2.57 7.44 -0.11; Mo 0.00 0.00 -0.11; Mo 0.86 4.46 -0.11; Mo 1.72 8.93 -0.11; Mo 4.29 1.49 -0.11; Mo 5.15 5.95 -0.11; Mo 8.59 2.98 -0.11"}, "layers": [{"copies": 1, "per_nm²": 0.8, "each_further_copy_eV": {"rev-vdW-DF2": 5.0, "r²SCAN+rVV10": 5.65, "optB88-vdW": 4.93, "RPBE": 6.19, "range": "1.26 eV, 23% of their mean size (0.72 eV without RPBE)", "signs": "agree"}, "in_rev-vdW-DF2": {"copies_by_their_bonds": {"Mo to 1 Mo and 3 Si": 1}, "bonds_to_the_slab_Å": {"Mo–Mo": "2.50", "Mo–Si": "2.37 to 2.89"}, "mean_bader_charge_e": 0.17, "work_function_eV": 4.11, "largest_move_of_a_slab_atom_Å": 0.41, "structure_Å": "Mo -1.29 8.53 1.74; C -0.24 8.27 3.86; C -1.33 9.16 4.04; C -2.53 8.47 3.71; C -2.20 7.13 3.36; C -0.78 7.01 3.42"}}, {"copies": 2, "per_nm²": 1.6, "each_further_copy_eV": {"rev-vdW-DF2": 4.54, "r²SCAN+rVV10": 5.15, "optB88-vdW": 4.56, "RPBE": 6.28, "range": "1.74 eV, 34% of their mean size (0.61 eV without RPBE)", "signs": "agree"}, "mean_of_all_copies_eV": {"rev-vdW-DF2": 4.77, "r²SCAN+rVV10": 5.4, "optB88-vdW": 4.74, "RPBE": 6.23}, "in_rev-vdW-DF2": {"copies_by_their_bonds": {"C to 1 Mo; H to 1 Mo; Mo to 2 Mo and 2 Si": 2}, "bonds_to_the_slab_Å": {"C–Mo": "2.58 to 2.60", "H–Mo": "2.12 to 2.14", "Mo–Mo": "2.61 to 3.20", "Mo–Si": "2.37 to 2.39"}, "to_the_nearest_other_copy_Å": "3.24", "contacts_of_bonding_length_between_copies": {"Mo–Mo": 1}, "mean_bader_charge_e": -0.06, "work_function_eV": 3.78, "largest_move_of_a_slab_atom_Å": 0.28, "structure_Å": "Mo -1.17 6.14 1.83; C 0.54 4.80 2.52; C -0.67 4.29 3.13; C -1.13 5.28 4.04; C -0.24 6.39 4.02; C 0.80 6.10 3.09; Mo 7.66 6.74 1.82; C 7.33 5.95 4.04; C 6.92 7.31 4.02; C 5.84 7.43 3.11; C 5.58 6.13 2.55; C 6.52 5.21 3.14"}}, {"copies": 3, "per_nm²": 2.4, "each_further_copy_eV": {"rev-vdW-DF2": 4.44, "r²SCAN+rVV10": 5.13, "optB88-vdW": 4.39, "RPBE": 5.97, "range": "1.58 eV, 32% of their mean size (0.74 eV without RPBE)", "signs": "agree"}, "mean_of_all_copies_eV": {"rev-vdW-DF2": 4.66, "r²SCAN+rVV10": 5.31, "optB88-vdW": 4.63, "RPBE": 6.15}, "in_rev-vdW-DF2": {"copies_by_their_bonds": {"C to 1 Mo; H to 1 Mo; Mo to 2 Mo and 2 Si": 2, "Mo to 1 Mo and 2 Si": 1}, "bonds_to_the_slab_Å": {"C–Mo": "2.57 to 2.58", "H–Mo": "2.09", "Mo–Mo": "2.55 to 3.28", "Mo–Si": "2.41 to 2.61"}, "to_the_nearest_other_copy_Å": "2.85 to 2.87", "contacts_of_bonding_length_between_copies": {"Mo–Mo": 3}, "mean_bader_charge_e": 0.02, "work_function_eV": 3.71, "largest_move_of_a_slab_atom_Å": 0.25, "structure_Å": "Mo -1.16 6.17 1.93; C 0.52 4.72 2.51; C -0.68 4.20 3.11; C -1.11 5.12 4.09; C -0.20 6.21 4.13; C 0.81 5.98 3.15; Mo 7.69 6.72 1.92; C 7.29 5.68 4.05; C 6.87 7.04 4.15; C 5.83 7.26 3.20; C 5.59 6.00 2.52; C 6.51 5.04 3.06; Mo 3.68 -1.65 2.11; C 2.70 -0.65 4.03; C 3.31 0.41 3.31; C 4.72 0.18 3.29; C 4.97 -1.02 4.01; C 3.73 -1.53 4.47"}}, {"copies": 4, "per_nm²": 3.2, "mean_of_all_copies_eV": {"rev-vdW-DF2": 4.76, "r²SCAN+rVV10": 5.41, "optB88-vdW": 4.67, "RPBE": 6.33}, "in_rev-vdW-DF2": {"copies_by_their_bonds": {"C to 1 Mo; H to 1 Mo; Mo to 2 Mo and 2 Si": 1, "Mo to 1 Mo and 2 Si": 1, "Mo to 1 Mo and 3 Si": 1, "Mo to 2 Mo and 3 Si": 1}, "bonds_to_the_slab_Å": {"C–Mo": "2.62", "H–Mo": "2.13", "Mo–Mo": "2.55 to 3.35", "Mo–Si": "2.41 to 2.93"}, "to_the_nearest_other_copy_Å": "2.96 to 3.46", "contacts_of_bonding_length_between_copies": {"Mo–Mo": 3}, "mean_bader_charge_e": 0.02, "work_function_eV": 3.66, "largest_move_of_a_slab_atom_Å": 1.51, "structure_Å": "Mo -1.10 6.33 1.90; C 0.55 4.84 2.54; C -0.65 4.53 3.27; C -0.91 5.63 4.15; C 0.11 6.60 3.96; C 1.01 6.12 2.99; Mo 7.96 6.47 2.01; C 7.96 5.00 3.89; C 7.66 6.31 4.35; C 6.43 6.71 3.75; C 5.97 5.64 2.92; C 6.92 4.58 3.02; Mo -2.43 9.10 2.04; C -3.33 9.74 4.12; C -3.31 10.90 3.29; C -1.94 11.21 3.02; C -1.13 10.20 3.63; C -1.99 9.31 4.33; Mo 4.44 9.81 1.81; C 3.55 8.63 3.68; C 4.48 9.59 4.18; C 4.00 10.89 3.88; C 2.78 10.76 3.16; C 2.49 9.36 3.04"}}, {"copies": 5, "per_nm²": 4.0, "mean_of_all_copies_eV": {"r²SCAN+rVV10": 6.01, "optB88-vdW": 5.34, "RPBE": 7.13}, "in_rev-vdW-DF2": {"copies_by_their_bonds": {"C to 1 Mo; H to 1 Mo; Mo to 2 Mo and 2 Si": 2, "Mo to 1 Mo and 2 Si": 2, "Mo to 2 Mo and 2 Si": 1}, "bonds_to_the_slab_Å": {"C–Mo": "2.35 to 2.65", "H–Mo": "1.94 to 2.16", "Mo–Mo": "2.62 to 3.39", "Mo–Si": "2.40 to 2.64"}, "to_the_nearest_other_copy_Å": "2.26 to 3.05", "contacts_of_bonding_length_between_copies": {"Mo–Mo": 3, "H–Mo": 1, "C–Mo": 1}, "mean_bader_charge_e": -0.02, "work_function_eV": 3.4, "largest_move_of_a_slab_atom_Å": 0.27, "structure_Å": "Mo 1.76 0.70 1.88; C 2.08 1.83 3.95; C 2.38 0.46 4.15; C 3.47 0.10 3.30; C 3.86 1.29 2.58; C 2.99 2.35 2.99; Mo 5.97 8.66 2.07; C 7.46 7.84 3.82; C 7.40 6.92 2.73; C 6.03 6.44 2.65; C 5.31 7.03 3.73; C 6.19 7.87 4.45; Mo 8.90 5.40 1.99; C 9.46 4.51 4.13; C 9.92 3.75 3.00; C 8.73 3.29 2.29; C 7.58 3.81 2.99; C 8.05 4.54 4.11; Mo 1.48 7.29 1.98; C 1.72 6.59 4.30; C 2.09 5.54 3.43; C 0.92 5.17 2.67; C -0.12 6.09 3.03; C 0.36 6.93 4.06; Mo 3.50 9.52 2.14; C 4.36 10.27 4.24; C 3.71 11.33 3.57; C 2.31 11.03 3.50; C 2.11 9.76 4.09; C 3.38 9.30 4.55"}}, {"copies": 6, "per_nm²": 4.8, "each_further_copy_eV": {"rev-vdW-DF2": 7.45, "r²SCAN+rVV10": 8.13, "optB88-vdW": 7.37, "RPBE": 9.5, "range": "2.13 eV, 26% of their mean size (0.76 eV without RPBE)", "signs": "agree"}, "mean_of_all_copies_eV": {"rev-vdW-DF2": 5.7, "r²SCAN+rVV10": 6.37, "optB88-vdW": 5.67, "RPBE": 7.52}, "in_rev-vdW-DF2": {"copies_by_their_bonds": {"Mo to 2 Mo and 2 Si": 3, "C to 1 Mo; H to 1 Mo; Mo to 2 Mo and 2 Si": 2, "Mo to 1 Mo and 2 Si": 1}, "bonds_to_the_slab_Å": {"C–Mo": "2.32 to 2.39", "H–Mo": "1.92 to 1.94", "Mo–Mo": "2.76 to 3.39", "Mo–Si": "2.43 to 2.65"}, "to_the_nearest_other_copy_Å": "2.29 to 2.58", "contacts_of_bonding_length_between_copies": {"Mo–Mo": 4, "H–Mo": 1, "C–Mo": 2}, "mean_bader_charge_e": 0.0, "work_function_eV": 3.66, "largest_move_of_a_slab_atom_Å": 0.19, "structure_Å": "Mo 1.77 0.59 2.18; C 0.32 1.47 3.89; C 0.89 0.27 4.38; C 2.29 0.46 4.54; C 2.60 1.77 4.11; C 1.37 2.39 3.72; Mo 5.98 8.59 2.08; C 7.29 7.66 3.92; C 7.37 6.82 2.77; C 6.03 6.34 2.50; C 5.18 6.85 3.51; C 5.95 7.65 4.39; Mo 8.93 5.32 2.04; C 9.54 4.33 4.13; C 9.95 3.60 2.96; C 8.75 3.19 2.26; C 7.61 3.71 3.01; C 8.13 4.40 4.14; Mo 1.58 7.14 2.00; C 2.15 5.83 4.11; C 2.32 5.14 2.88; C 1.01 5.05 2.25; C 0.10 5.85 3.06; C 0.82 6.28 4.21; Mo 3.55 9.48 2.09; C 3.71 10.05 4.52; C 3.06 11.12 3.85; C 1.88 10.62 3.26; C 1.80 9.21 3.53; C 2.93 8.89 4.36; Mo -2.10 9.96 2.07; C -0.79 10.47 5.41; C -0.89 10.15 4.05; C -1.36 8.79 3.94; C -1.57 8.32 5.26; C -1.19 9.34 6.15"}}, {"copies": 7, "per_nm²": 5.6, "each_further_copy_eV": {"rev-vdW-DF2": 8.46, "r²SCAN+rVV10": 9.36, "optB88-vdW": 8.4, "RPBE": 10.79, "range": "2.39 eV, 26% of their mean size (0.96 eV without RPBE)", "signs": "agree"}, "mean_of_all_copies_eV": {"rev-vdW-DF2": 6.1, "r²SCAN+rVV10": 6.79, "optB88-vdW": 6.06, "RPBE": 7.99}, "in_rev-vdW-DF2": {"copies_by_their_bonds": {"Mo to 1 Mo and 2 Si": 3, "C to 1 Mo; H to 1 Mo; Mo to 2 Mo and 2 Si": 2, "C to 1 Mo; H to 1 Mo; Mo to 1 Mo and 2 Si": 1, "Mo to 2 Mo and 2 Si": 1}, "bonds_to_the_slab_Å": {"C–Mo": "2.32 to 2.55", "H–Mo": "1.93 to 2.03", "Mo–Mo": "2.64 to 3.23", "Mo–Si": "2.40 to 3.13"}, "to_the_nearest_other_copy_Å": "2.24 to 2.51", "contacts_of_bonding_length_between_copies": {"Mo–Mo": 6, "C–Mo": 6, "H–Mo": 4}, "mean_bader_charge_e": 0.01, "work_function_eV": 3.63, "largest_move_of_a_slab_atom_Å": 0.15, "structure_Å": "Mo 4.29 7.09 2.33; C 5.73 7.15 4.15; C 6.14 6.19 3.17; C 5.16 5.13 3.16; C 4.15 5.47 4.12; C 4.49 6.74 4.68; Mo 2.04 11.31 2.07; C 3.23 9.50 4.40; C 3.25 8.93 3.07; C 1.92 9.19 2.48; C 1.13 9.83 3.53; C 1.98 10.00 4.69; Mo 0.67 2.55 2.17; C 1.85 1.51 3.90; C 2.01 0.73 2.71; C 0.66 0.30 2.33; C -0.25 0.75 3.34; C 0.49 1.47 4.31; Mo 10.10 3.35 2.08; C 9.69 2.76 4.43; C 8.53 2.67 3.58; C 8.21 4.01 3.18; C 9.20 4.88 3.70; C 10.10 4.11 4.48; Mo 2.80 5.20 2.01; C 1.43 5.53 5.70; C 1.17 6.50 4.71; C 0.99 5.84 3.49; C 1.15 4.41 3.68; C 1.42 4.27 5.11; Mo 5.57 1.23 2.28; C 6.28 2.36 6.28; C 5.44 1.20 6.35; C 4.67 1.15 5.21; C 5.05 2.26 4.32; C 6.02 3.02 5.10; Mo -2.25 9.76 2.10; C -1.81 8.59 4.22; C -1.38 7.90 3.06; C -2.54 7.60 2.25; C -3.67 8.18 2.93; C -3.20 8.79 4.13"}}], "denser_layers": "With 8 copies PET-MAD's relaxations left no such layer: a copy broke up (17 starts); two copies came within bonding distance (13 starts); a copy rose out of contact with the slab (2 starts). DFT didn't try that count. So the last row is where the search ended, and a real layer may saturate before or after it.", "unevenness": "In rev-vdW-DF2 these counts lie above patches of a thinner and a denser layer: 2 (0.22 eV a cell). Either the copies gather into islands, or the denser layer rebuilds the face, or the cell or the search missed a lower arrangement.", "lower_structures": ["In rev-vdW-DF2, with 5 in the cell, a start in which a copy broke up ended 1.17 eV a cell lower, so that layer is at best metastable."], "whether_the_methods_agree_on_further_copies": {"margin_eV": 0.05, "on_each_member's_sign": {"agree": 5, "disagree": 0}, "on_each_pair's_order": {"agree": 8, "disagree": 1, "too_close_to_tell": 1}}, "doubts": ["Some of these results are doubtful; see the notes after them."], "notes_on_the_results": {"doubts": ["With 4 in the cell, atoms of the slab move by up to 1.5 Å, which the listed structures don't show. So those energies include a lifting of atoms or a rebuilding of the face, which wasn't searched for itself. They can lie several eV a cell above the lowest, so no further copy's energy is listed between such a row and the next."]}, "run_times": ["a search for a fragment's layers with the learned potential PET-MAD (183 atoms): 5,780 s on 16 vCPUs (AMD EPYC).", "anneals by molecular dynamics, and relaxations with a learned potential, and not DFT, 7 runs (95 to 161 atoms): 79 to 159 s each on one shared H100.", "relaxations with a learned potential, and not DFT, 7 runs (95 to 161 atoms): 2 to 4 s each on one shared H100.", "rev-vdW-DF2 relaxation of a slab in our DFT code, 30 runs (84 to 161 atoms): 23 to 1,535 s each on 16 vCPUs (AMD EPYC, Intel Xeon).", "rev-vdW-DF2 single point on a slab in our DFT code, with a search for lower electronic states, 9 runs (84 to 161 atoms): 55 to 914 s each on 16 vCPUs (AMD EPYC, Intel Xeon).", "r²SCAN+rVV10 single point on a slab in our DFT code, with a search for lower electronic states, 8 runs (84 to 161 atoms): 168 to 450 s each on 16 vCPUs (AMD EPYC, Intel Xeon).", "optB88-vdW single point on a slab in our DFT code, with a search for lower electronic states, 8 runs (84 to 161 atoms): 50 to 187 s each on 16 vCPUs (AMD EPYC, Intel Xeon).", "RPBE single point on a slab in our DFT code, with a search for lower electronic states, 8 runs (84 to 161 atoms): 55 to 160 s each on 16 vCPUs (AMD EPYC, Intel Xeon)."]}